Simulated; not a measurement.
{"formula": "LiClO2", "space_group": "P4_2/ncm", "property": "one free layer's structure and bands, and the energy to peel it off the crystal", "method": {"name": "r²SCAN+rVV10, with HSE06 for the gap that is marked so", "program": "dft", "known_error": "In our tests its exfoliation energies lay within the wide scatter of measurements for three crystals and 35% under the one measurement for a fourth, the gaps of 11 monolayers were on average a fifth narrower than tunnelling spectra give on a substrate (which itself narrows them), and the ionisation energies of three dichalcogenides were within 0.15 eV of the usual values on a substrate, so that with the narrow gaps their affinities came out 0.4 to 0.6 eV too large, while wide-gap BN's ionisation energy was 1.5 eV too small. Those tests were all without HSE06."}, "notes": ["Energies are for each Å² that the layer has in the crystal.", "The layer's values leave out spin–orbit coupling.", "The shortest contact between the crystal's layers is Cl–O.", "The layer was relaxed with about 14 Å of vacuum between its images, keeping its symmetry, and wasn't tested for distortions or unstable vibrations. Its cell is converged to about 0.3% by its stress, with any steps made between relaxations in fixed cells.", "The space group and the ground state are the bulk crystal's, as are the sizes of the errors in the later notes, though their warnings about the method hold for the layer too.", "The remaining notes are on the crystal's structure and ground state.", "The gap in r²SCAN+rVV10 is typically 20 to 30% too narrow, by our tests."], "caution": "Some of these results are doubtful; see the notes after them.", "values": {"exfoliation_energy_meV_per_Å2": 18.2, "exfoliation_energy_meV_per_atom": 51, "layer_band_gap_eV": 3.94, "layer_gap_is_direct": true, "layer_valence_top_at": "Γ", "layer_conduction_bottom_at": "Γ", "layer_band_gap_hse06_eV": 5.34, "layer_ionisation_energy_eV": 5.49, "layer_electron_affinity_eV": 1.55, "layer_magnetic_order": "none", "layer_thickness_between_outermost_nuclei_Å": 3.78, "layer_strain_when_freed_percent": -2.7, "layer_spacing_in_the_crystal_Å": 4.87, "shortest_contact_between_layers_Å": 2.96}, "structure": {"free_layer": {"layer_group_in_its_standard_setting": "p-42_1m", "cell": {"a": 4.607, "b": 4.607, "gamma": 90.0}, "columns": ["element", "x", "y", "height_Å"], "atoms": [["Li", 0.0, 0.0, 0.0], ["Li", 0.5, 0.5, 0.0], ["Cl", 0.5, 0.0, -1.889], ["Cl", 0.0, 0.5, 1.889], ["O", 0.3013, 0.1987, -0.993], ["O", 0.6987, 0.8013, -0.993], ["O", 0.1987, 0.6987, 0.993], ["O", 0.8013, 0.3013, 0.993]], "relaxed_in": "r²SCAN+rVV10"}, "bulk_crystal": {"origin_choice": 2, "cell": {"a": 4.737, "c": 9.741}, "sites": [["Li", "4b", 0.75, 0.25, 0.75], ["Cl", "4e", 0.25, 0.25, 0.0624], ["O", "8i", 0.0575, 0.0575, 0.1564]], "relaxed_in": "r²SCAN+rVV10", "starting_structure": "a measured one from the Crystallography Open Database"}}, "ground_state": {"method": "r²SCAN+rVV10", "program": "dft", "energy_above_hull_meV_per_atom": 251, "magnetic_order": "none"}, "notes_on_the_results": {"notes": ["Where the edges lie is less sure than the gap, since other valleys may come close.", "In HSE06, by the DFT code, at the same positions and without spin–orbit coupling, the layer's gap is 5.34 eV, direct or nearly so. The crystal's gap in HSE06 is 4.39 eV."]}, "run_times": {"this_property": ["r²SCAN+rVV10 single point, 3 runs: from 6 s (16 atoms, 75 k-points) to 7 s (8 atoms, 25 k-points, cell with vacuum) on 4 vCPUs (AMD EPYC), summing to 19 s.", "r²SCAN+rVV10 single point, 2 runs (16 atoms, 75 k-points): 6 s each on 16 vCPUs (AMD EPYC).", "r²SCAN+rVV10 relaxation in a fixed cell, 4 runs (8 atoms, 25 k-points, cell with vacuum): from 12 s (4 steps) to 17 s (6 steps) on 4 vCPUs (AMD EPYC), summing to 59 s.", "r²SCAN+rVV10 single point with band energies (8 atoms, 25 k-points, bands at 64 k-points, cell with vacuum): 7 s on 16 vCPUs (AMD EPYC).", "r²SCAN+rVV10 single point with band energies (8 atoms, 25 k-points, bands at 18 k-points, cell with vacuum): 11 s on 4 vCPUs (AMD EPYC).", "HSE06 single point with band energies (8 atoms, 16 k-points, bands at 1 k-point, cell with vacuum): 8 s on 16 vCPUs (AMD EPYC).", "HSE06 single point (16 atoms, 75 k-points): 11 s on 16 vCPUs (AMD EPYC).", "Together these used 16 vCPU-minutes."]}}